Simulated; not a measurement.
{"formula": "ScNb5C6", "space_group": "C2/m", "property": "relaxed structure and formation energy", "method": {"name": "r²SCAN", "program": "dft", "known_error": "On alloys and other crystals with few anions or none in our tests, it missed measured formation enthalpies by 0.05 eV per atom and volumes by 1.5% on average. Its competing phases and elements may have used any of our builds. Put on one zero, their energies agreed within 0.13 meV per atom in nine of ten, but about one magnetic run in fifty ended in another state."}, "notes": ["A learned potential took the relaxation's first steps, and DFT finished it. No distortion of lower symmetry was looked for, except any that an order of spins or orbitals brings, so the crystal may be unstable against one.", "The hull is built from a list of measured and predicted phases of these elements, in the same method. Most of those were relaxed by a learned potential and then loosely by DFT, which in a few left the potential's cell as it was.", "In our tests the cohesive energies of 22 transition metals missed by 0.4 eV per atom on average, and a compound carries its elements' errors in proportion.", "The states at the Fermi level are averaged over about 0.1 eV.", "A label such as Nb1 counts that element's sites, in the structure's order.", "The formation energy is relative to hcp Sc (ferromagnetic in r²SCAN, unlike the real metal; the moments lower that metal by about 40 meV per Sc atom), bcc Nb and graphite.", "Our list of phases has no other structure of this formula, so none was compared."], "values": {"formation_energy_eV_per_atom": -0.712, "energy_above_hull_meV_per_atom": 0, "cohesive_energy_eV_per_atom": 7.54, "band_gap_eV": 0.0, "states_at_fermi_level_per_eV_per_atom": 0.29, "unenhanced_sommerfeld_coefficient_mJ_per_K2_per_mol_of_atoms": 0.68, "density_g_per_cm3": 7.08, "volume_Å3_per_atom": 11.36, "magnetic_order": "none", "dimensions_of_bonding": 3, "is_polar": false, "nearest_neighbours_Å": {"Nb–C": 2.23, "Sc–C": 2.26}, "neighbours": {"Sc": "6 C (2 at 2.26 and 4 at 2.27 Å) and 12 Nb (8 at 3.17, 2 at 3.18 and 2 at 3.19 Å) [ScC₆ octahedron]", "Nb1": "6 C at 2.24 Å, 10 Nb (4 at 3.16, 4 at 3.18 and 2 at 3.21 Å) and 2 Sc at 3.18 Å [NbC₆ octahedron]", "Nb2": "6 C (2 at 2.24 and 4 at 2.26 Å), 9 Nb at 3.16 to 3.20 Å and 3 Sc (2 at 3.17 and 1 at 3.19 Å) [NbC₆ octahedron]", "Nb3": "6 C (2 at 2.23 and 4 at 2.24 Å), 10 Nb at 3.12 to 3.21 Å and 2 Sc at 3.17 Å [NbC₆ octahedron]", "C1": "5 Nb (2 at 2.23 and 3 at 2.24 Å) and 1 Sc at 2.26 Å", "C2": "5 Nb (3 at 2.24 and 2 at 2.26 Å) and 1 Sc at 2.27 Å"}, "lowest_mixture_of_other_formulas": [{"formula": "ScNb4C5", "space_group": "I4/m", "share_of_atoms": 0.833, "formation_energy_eV_per_atom": -0.719, "structure_is_from": "our own calculations"}, {"formula": "Nb6C5", "space_group": "C2/m", "share_of_atoms": 0.153, "formation_energy_eV_per_atom": -0.699, "structure_is_from": "the Materials Project"}, {"formula": "C", "share_of_atoms": 0.014}], "energy_above_that_mixture_meV_per_atom": -6}, "structure": {"cell": {"a": 5.506, "b": 9.533, "c": 5.51, "beta": 109.46}, "sites": [["Sc", "2a", 0, 0, 0], ["Nb", "2d", 0, 0.5, 0.5], ["Nb", "4g", 0, 0.3341, 0], ["Nb", "4h", 0, 0.1637, 0.5], ["C", "4i", 0.2525, 0, 0.7496], ["C", "8j", 0.2472, 0.3319, 0.7455]], "relaxed_in": "r²SCAN", "before_relaxation": {"source": "a calculated one from the Alexandria database", "space_group": "C2/m", "cell": {"a": 5.539, "b": 9.572, "c": 5.53, "beta": 109.47}, "sites": [["Sc", "2a", 0, 0, 0], ["Nb", "2d", 0, 0.5, 0.5], ["Nb", "4g", 0, 0.3339, 0], ["Nb", "4h", 0, 0.164, 0.5], ["C", "4i", 0.2514, 0, 0.75], ["C", "8j", 0.2478, 0.3324, 0.7462]]}}, "notes_on_the_results": {"notes": ["Through its 6 C, Sc shares edges with 12 Nb, and corners with 6 Nb. Through their 6 C, Nb1 and Nb3 each share edges with 2 Sc and 10 Nb, and corners with 2 Sc and 4 Nb (Nb–C–Nb 178 to 179°). Through its 6 C, Nb2 shares edges with 3 Sc and 9 Nb, and corners with 6 Nb (Nb–C–Nb 178 to 179°).", "The relaxed crystal is itself among the listed phases, one from Alexandria.", "No lower state came from starting with parallel spins."]}, "run_times": {"relaxation_and_ground_state": ["The learned potential PET-MAD, first guess at the structure, which DFT may not use (12 atoms): 11 s on 4 vCPUs (AMD EPYC).", "r²SCAN single point, 2 runs (12 atoms): 11 s (4×4×4 k-mesh, spin-polarised) and 13 s (252 k-points, light settings) on 4 vCPUs (AMD EPYC).", "r²SCAN single point, 3 runs (12 atoms): from 8 s (252 k-points, spin-polarised, light settings) to 13 s (9×9×9 k-mesh) on 16 vCPUs (AMD EPYC), summing to 30 s.", "r²SCAN relaxation (12 atoms, 288 k-points, 5 steps): 12 s on 16 vCPUs (AMD EPYC).", "r²SCAN single point with band energies (12 atoms, 288 k-points, bands at 476 k-points): 13 s on 16 vCPUs (AMD EPYC).", "Together these used 17 vCPU-minutes."]}}